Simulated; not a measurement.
{"material": "Al₀.₃₇₅Ga₀.₆₂₅N/In₀.₀₆₂₅Al₀.₆₈₇₅Ga₀.₂₅N on AlN(0001)", "family": "junctions of wurtzite nitrides and oxides", "design": {"substrate": "AlN", "face": "0001", "first": "Al0.375Ga0.625N", "second": "In0.0625Al0.6875Ga0.25N"}, "junction": "Al₀.₃₇₅Ga₀.₆₂₅N/In₀.₀₆₂₅Al₀.₆₈₇₅Ga₀.₂₅N on AlN(0001)", "substrate": "AlN", "face": "0001", "method": "VASP. Each layer is strained to the substrate's lattice and relaxed in r²SCAN+rVV10. Its band edges are HSE06's, plus the shift that spin–orbit coupling gives the valence edge in r²SCAN. A superlattice of the two, relaxed in r²SCAN, lines them up. An alloy's conduction edge is the centre of its lowest unfolded valley.", "check_against_measurements": {"summary": "Against ten measured wurtzite junctions, all with GaN or ZnO as one side, changes in the barrier for holes were worse than predicting none. That comes from ScAlN on GaN, which missed a second-hand value (Jin et al., 2020, as quoted by Lonergan et al., 2026) by 0.79 eV. Our DFT code gives the same barrier within 0.01, and the cause is unchecked. Scandium was left out of these rules after that was seen. The other nine missed by 0.07 on average, where their measured barriers average only 0.11 and none is over 0.25, so they miss the bar too. Of four barriers for electrons, two came out at about half the measured value, and one at over twice it. Larger barriers are unchecked, and the gaps weren't scored.", "properties": {"barrier for electrons": {"bar": "missed, with only four measured junctions against the six needed, which were 0.18 eV off on barriers that average 0.33", "least_change_taken_as_resolved": "0.35 eV"}, "barrier for holes": {"bar": "missed, with an error in a change of 0.25 eV, or 0.09 without one junction with scandium, where predicting no change has 0.17 and the bar is half of that", "least_change_taken_as_resolved": "0.35 eV"}}, "failed": {"barrier for holes, counting one junction with scandium, which was then left out of the family": "an error in a change of 0.25 eV, against a bar of 0.09 and 0.17 for predicting no change"}}, "limits": "The atoms are at rest and the interfaces abrupt. Each layer is taken as coherent and uniform, whether or not it could be grown so. This method's gaps are mostly too small, by up to about 0.3 eV in cubic III–V compounds, 0.5 in cubic II–VI ones and 0.9 in ZnO, so it can close a narrow gap that is really open. On this polar face the layers' polarisation gives them fields. The barriers are the steps at the interfaces, without those. An alloy's small cell can split its top valence bands without any strain, which lifts its valence edge. The small cell also mixes the valleys, so the conduction edge can lie 0.3 eV above the cell's lowest level, and is then uncertain by about 0.1. The line-up is the mean over two cuts of the alloy's cell, of which the first is shown.", "definition": "A barrier is the step in energy that a carrier meets in passing from the first layer into the second, as the mean of the superlattice's two interfaces. For electrons it is the second layer's conduction edge less the first's, and for holes the first layer's valence edge less the second's.", "barriers_eV": {"HSE06": {"electrons": 0.157, "holes": 0.01}, "HSE06 with spin–orbit coupling": {"electrons": 0.157, "holes": 0.012}}, "alignment_as_calculated": "of type I, with both carriers in the first layer, though its smaller barrier is near enough to zero for the method's error to change the type", "fields_along_0001_in_the_superlattices_layers_MV_per_cm": [-0.7, 1.4], "first_layer": {"material": "Al0.375Ga0.625N", "cell": "one special quasirandom structure of 32 atoms", "unstrained_a_by_Vegards_law_A": 3.152, "mean_strain_in_plane_percent": -1.59, "strain_along_growth_axis_percent": 0.94, "mean_tensile_stress_in_plane_GPa": -7.6, "mean_bond_lengths_A": {"Al–N": 1.88, "Ga–N": 1.929}, "band_gap_eV": {"HSE06": 4.134, "HSE06 with spin–orbit coupling": 4.133}, "HSE06_valleys_above_conduction_edge_eV": {"Γ": [0.0], "U": [1.5, 1.5, 1.51], "K": [1.95], "M": [2.58, 2.58, 2.59]}, "r2SCAN_splitting_of_top_two_valence_bands_by_strain_and_the_cells_low_symmetry_eV": 0.017, "structure_before_relaxing": {"cell_A": [[6.204, 0.0, 0.0], [-3.102, 5.373, 0.0], [0.0, 0.0, 10.302]], "symbols": ["Al", "N", "Ga", "N", "Ga", "N", "Al", "N", "Ga", "N", "Al", "N", "Ga", "N", "Ga", "N", "Ga", "N", "Ga", "N", "Ga", "N", "Al", "N", "Ga", "N", "Ga", "N", "Al", "N", "Al", "N"], "positions_A": [[-0.0, 1.791, 1.288], [-0.0, 1.791, 3.219], [1.551, 0.895, 3.863], [1.551, 0.895, 0.644], [-0.0, 1.791, 6.439], [-0.0, 1.791, 8.371], [1.551, 0.895, 9.015], [1.551, 0.895, 5.795], [-1.551, 4.477, 1.288], [-1.551, 4.477, 3.219], [-0.0, 3.582, 3.863], [-0.0, 3.582, 0.644], [-1.551, 4.477, 6.439], [-1.551, 4.477, 8.371], [-0.0, 3.582, 9.015], [-0.0, 3.582, 5.795], [3.102, 1.791, 1.288], [3.102, 1.791, 3.219], [4.653, 0.895, 3.863], [4.653, 0.895, 0.644], [3.102, 1.791, 6.439], [3.102, 1.791, 8.371], [4.653, 0.895, 9.015], [4.653, 0.895, 5.795], [1.551, 4.477, 1.288], [1.551, 4.477, 3.219], [3.102, 3.582, 3.863], [3.102, 3.582, 0.644], [1.551, 4.477, 6.439], [1.551, 4.477, 8.371], [3.102, 3.582, 9.015], [3.102, 3.582, 5.795]]}, "structure_after_relaxing": {"cell_A": [[6.204, 0.0, 0.0], [-3.102, 5.373, 0.0], [0.0, 0.0, 10.3]], "symbols": ["Al", "N", "Ga", "N", "Ga", "N", "Al", "N", "Ga", "N", "Al", "N", "Ga", "N", "Ga", "N", "Ga", "N", "Ga", "N", "Ga", "N", "Al", "N", "Ga", "N", "Ga", "N", "Al", "N", "Al", "N"], "positions_A": [[-0.002, 1.787, 1.276], [-0.003, 1.83, 3.174], [1.545, 0.9, 3.856], [1.513, 0.913, 0.612], [-0.001, 1.796, 6.455], [0.001, 1.753, 8.398], [1.548, 0.896, 9.023], [1.553, 0.899, 5.792], [-1.556, 4.478, 1.284], [-1.52, 4.456, 3.233], [0.002, 3.575, 3.859], [0.002, 3.544, 0.656], [-1.544, 4.475, 6.453], [-1.58, 4.498, 8.402], [0.006, 3.583, 9.019], [0.035, 3.598, 5.761], [3.104, 1.792, 1.258], [3.105, 1.794, 3.199], [4.658, 0.897, 3.867], [4.69, 0.911, 0.602], [3.104, 1.788, 6.479], [3.101, 1.787, 8.437], [4.657, 0.889, 9.01], [4.652, 0.859, 5.815], [1.554, 4.48, 1.285], [1.519, 4.459, 3.228], [3.099, 3.582, 3.881], [3.099, 3.588, 0.578], [1.545, 4.476, 6.447], [1.58, 4.498, 8.344], [3.096, 3.587, 8.996], [3.069, 3.597, 5.827]]}}, "second_layer": {"material": "In0.0625Al0.6875Ga0.25N", "cell": "one special quasirandom structure of 32 atoms", "unstrained_a_by_Vegards_law_A": 3.149, "mean_strain_in_plane_percent": -1.49, "strain_along_growth_axis_percent": 1.04, "mean_tensile_stress_in_plane_GPa": -6.9, "mean_bond_lengths_A": {"Al–N": 1.883, "Ga–N": 1.936, "In–N": 2.075}, "band_gap_eV": {"HSE06": 4.301, "HSE06 with spin–orbit coupling": 4.302}, "HSE06_valleys_above_conduction_edge_eV": {"Γ": [0.0], "U": [1.29, 1.33, 1.29], "K": [1.55], "M": [2.2, 2.27, 2.21]}, "r2SCAN_splitting_of_top_two_valence_bands_by_strain_and_the_cells_low_symmetry_eV": 0.177, "structure_before_relaxing": {"cell_A": [[6.204, 0.0, 0.0], [-3.102, 5.373, 0.0], [0.0, 0.0, 10.23]], "symbols": ["In", "N", "Al", "N", "Al", "N", "Ga", "N", "Al", "N", "Ga", "N", "Al", "N", "Al", "N", "Ga", "N", "Al", "N", "Al", "N", "Al", "N", "Al", "N", "Ga", "N", "Al", "N", "Al", "N"], "positions_A": [[-0.0, 1.791, 1.279], [-0.0, 1.791, 3.197], [1.551, 0.895, 3.836], [1.551, 0.895, 0.639], [-0.0, 1.791, 6.394], [-0.0, 1.791, 8.312], [1.551, 0.895, 8.951], [1.551, 0.895, 5.754], [-1.551, 4.477, 1.279], [-1.551, 4.477, 3.197], [-0.0, 3.582, 3.836], [-0.0, 3.582, 0.639], [-1.551, 4.477, 6.394], [-1.551, 4.477, 8.312], [-0.0, 3.582, 8.951], [-0.0, 3.582, 5.754], [3.102, 1.791, 1.279], [3.102, 1.791, 3.197], [4.653, 0.895, 3.836], [4.653, 0.895, 0.639], [3.102, 1.791, 6.394], [3.102, 1.791, 8.312], [4.653, 0.895, 8.951], [4.653, 0.895, 5.754], [1.551, 4.477, 1.279], [1.551, 4.477, 3.197], [3.102, 3.582, 3.836], [3.102, 3.582, 0.639], [1.551, 4.477, 6.394], [1.551, 4.477, 8.312], [3.102, 3.582, 8.951], [3.102, 3.582, 5.754]]}, "structure_after_relaxing": {"cell_A": [[6.204, 0.0, 0.0], [-3.102, 5.373, 0.0], [0.0, 0.0, 10.243]], "symbols": ["In", "N", "Al", "N", "Al", "N", "Ga", "N", "Al", "N", "Ga", "N", "Al", "N", "Al", "N", "Ga", "N", "Al", "N", "Al", "N", "Al", "N", "Al", "N", "Ga", "N", "Al", "N", "Al", "N"], "positions_A": [[-0.011, 1.793, 1.33], [-0.0, 1.753, 3.436], [1.569, 0.879, 3.905], [1.636, 0.811, 0.587], [-0.002, 1.784, 6.39], [-0.034, 1.812, 8.297], [1.562, 0.891, 8.911], [1.563, 0.883, 5.802], [-1.541, 4.476, 1.247], [-1.546, 4.52, 3.161], [0.003, 3.615, 3.897], [-0.002, 3.712, 0.554], [-1.556, 4.473, 6.417], [-1.561, 4.432, 8.292], [0.0, 3.597, 8.913], [0.003, 3.594, 5.844], [3.11, 1.782, 1.273], [3.105, 1.748, 3.249], [4.638, 0.878, 3.906], [4.566, 0.81, 0.523], [3.105, 1.793, 6.402], [3.136, 1.824, 8.285], [4.642, 0.889, 8.9], [4.642, 0.88, 5.798], [1.539, 4.485, 1.231], [1.547, 4.524, 3.149], [3.1, 3.592, 3.842], [3.102, 3.618, 0.622], [1.557, 4.476, 6.426], [1.56, 4.471, 8.31], [3.101, 3.584, 8.945], [3.1, 3.586, 5.802]]}}, "superlattice_before_relaxing": {"cell_A": [[6.204, 0.0, 0.0], [-3.102, 5.373, 0.0], [0.0, 0.0, 30.815]], "symbols": ["Al", "N", "Ga", "N", "Ga", "N", "Al", "N", "Ga", "N", "Al", "N", "Ga", "N", "Ga", "N", "Ga", "N", "Ga", "N", "Ga", "N", "Al", "N", "Ga", "N", "Ga", "N", "Al", "N", "Al", "N", "Al", "N", "Ga", "N", "Ga", "N", "Al", "N", "Ga", "N", "Ga", "N", "Ga", "N", "Ga", "N", "In", "N", "Al", "N", "Al", "N", "Ga", "N", "Al", "N", "Ga", "N", "Al", "N", "Al", "N", "Ga", "N", "Al", "N", "Al", "N", "Al", "N", "Al", "N", "Ga", "N", "Al", "N", "Al", "N", "In", "N", "Al", "N", "Al", "N", "Ga", "N", "Ga", "N", "Al", "N", "Al", "N", "Ga", "N"], "positions_A": [[-0.002, 1.787, 1.276], [-0.003, 1.83, 3.174], [1.545, 0.9, 3.856], [1.513, 0.913, 0.612], [-0.001, 1.796, 6.455], [0.001, 1.753, 8.398], [1.548, 0.896, 9.023], [1.553, 0.899, 5.792], [-1.556, 4.478, 1.284], [-1.52, 4.456, 3.233], [0.002, 3.575, 3.859], [0.002, 3.544, 0.656], [-1.544, 4.475, 6.453], [-1.58, 4.498, 8.402], [0.006, 3.583, 9.019], [0.035, 3.598, 5.761], [3.104, 1.792, 1.258], [3.105, 1.794, 3.199], [4.658, 0.897, 3.867], [4.69, 0.911, 0.602], [3.104, 1.788, 6.479], [3.101, 1.787, 8.437], [4.657, 0.889, 9.01], [4.652, 0.859, 5.815], [1.554, 4.48, 1.285], [1.519, 4.459, 3.228], [3.099, 3.582, 3.881], [3.099, 3.588, 0.578], [1.545, 4.476, 6.447], [1.58, 4.498, 8.344], [3.096, 3.587, 8.996], [3.069, 3.597, 5.827], [-0.002, 1.787, 11.576], [-0.003, 1.83, 13.474], [1.545, 0.9, 14.156], [1.513, 0.913, 10.913], [-1.556, 4.478, 11.584], [-1.52, 4.456, 13.534], [0.002, 3.575, 14.159], [0.002, 3.544, 10.956], [3.104, 1.792, 11.558], [3.105, 1.794, 13.499], [4.658, 0.897, 14.168], [4.69, 0.911, 10.902], [1.554, 4.48, 11.586], [1.519, 4.459, 13.528], [3.099, 3.582, 14.182], [3.099, 3.588, 10.879], [-0.011, 1.793, 16.781], [-0.0, 1.753, 18.887], [1.569, 0.879, 19.356], [1.636, 0.811, 16.038], [-0.002, 1.784, 21.841], [-0.034, 1.812, 23.747], [1.562, 0.891, 24.361], [1.563, 0.883, 21.252], [-1.541, 4.476, 16.698], [-1.546, 4.52, 18.612], [0.003, 3.615, 19.348], [-0.002, 3.712, 16.005], [-1.556, 4.473, 21.867], [-1.561, 4.432, 23.743], [0.0, 3.597, 24.364], [0.003, 3.594, 21.295], [3.11, 1.782, 16.724], [3.105, 1.748, 18.7], [4.638, 0.878, 19.357], [4.566, 0.81, 15.973], [3.105, 1.793, 21.853], [3.136, 1.824, 23.736], [4.642, 0.889, 24.351], [4.642, 0.88, 21.248], [1.539, 4.485, 16.681], [1.547, 4.524, 18.599], [3.1, 3.592, 19.292], [3.102, 3.618, 16.073], [1.557, 4.476, 21.876], [1.56, 4.471, 23.761], [3.101, 3.584, 24.396], [3.1, 3.586, 21.253], [-0.011, 1.793, 27.024], [-0.0, 1.753, 29.13], [1.569, 0.879, 29.599], [1.636, 0.811, 26.281], [-1.541, 4.476, 26.941], [-1.546, 4.52, 28.855], [0.003, 3.615, 29.591], [-0.002, 3.712, 26.248], [3.11, 1.782, 26.967], [3.105, 1.748, 28.943], [4.638, 0.878, 29.6], [4.566, 0.81, 26.216], [1.539, 4.485, 26.924], [1.547, 4.524, 28.843], [3.1, 3.592, 29.536], [3.102, 3.618, 26.316]]}, "superlattice_after_relaxing": {"cell_A": [[6.204, 0.0, 0.0], [-3.102, 5.373, 0.0], [0.0, 0.0, 30.815]], "symbols": ["Al", "N", "Ga", "N", "Ga", "N", "Al", "N", "Ga", "N", "Al", "N", "Ga", "N", "Ga", "N", "Ga", "N", "Ga", "N", "Ga", "N", "Al", "N", "Ga", "N", "Ga", "N", "Al", "N", "Al", "N", "Al", "N", "Ga", "N", "Ga", "N", "Al", "N", "Ga", "N", "Ga", "N", "Ga", "N", "Ga", "N", "In", "N", "Al", "N", "Al", "N", "Ga", "N", "Al", "N", "Ga", "N", "Al", "N", "Al", "N", "Ga", "N", "Al", "N", "Al", "N", "Al", "N", "Al", "N", "Ga", "N", "Al", "N", "Al", "N", "In", "N", "Al", "N", "Al", "N", "Ga", "N", "Ga", "N", "Al", "N", "Al", "N", "Ga", "N"], "positions_A": [[0.001, 1.781, 1.272], [-0.002, 1.829, 3.176], [1.543, 0.901, 3.867], [1.528, 0.897, 0.637], [-0.0, 1.795, 6.462], [0.0, 1.755, 8.398], [1.547, 0.9, 9.016], [1.551, 0.899, 5.799], [-1.549, 4.474, 1.323], [-1.519, 4.454, 3.262], [0.003, 3.57, 3.874], [0.002, 3.551, 0.68], [-1.542, 4.476, 6.457], [-1.579, 4.502, 8.401], [0.006, 3.584, 9.014], [0.035, 3.596, 5.77], [3.105, 1.784, 1.289], [3.105, 1.793, 3.223], [4.662, 0.898, 3.881], [4.68, 0.897, 0.636], [3.103, 1.787, 6.479], [3.101, 1.788, 8.432], [4.656, 0.892, 9.003], [4.654, 0.859, 5.823], [1.552, 4.475, 1.322], [1.52, 4.457, 3.255], [3.1, 3.58, 3.901], [3.103, 3.585, 0.635], [1.544, 4.476, 6.45], [1.578, 4.501, 8.34], [3.095, 3.589, 8.981], [3.069, 3.598, 5.84], [-0.002, 1.792, 11.564], [-0.002, 1.837, 13.466], [1.555, 0.897, 14.118], [1.511, 0.919, 10.9], [-1.561, 4.48, 11.555], [-1.528, 4.457, 13.494], [-0.002, 3.597, 14.123], [0.001, 3.547, 10.944], [3.102, 1.802, 11.536], [3.101, 1.81, 13.47], [4.645, 0.897, 14.12], [4.69, 0.916, 10.892], [1.557, 4.482, 11.562], [1.525, 4.458, 13.497], [3.101, 3.591, 14.173], [3.097, 3.592, 10.854], [-0.001, 1.802, 16.8], [-0.0, 1.754, 18.901], [1.567, 0.88, 19.373], [1.634, 0.812, 16.038], [-0.003, 1.784, 21.845], [-0.034, 1.81, 23.743], [1.564, 0.889, 24.354], [1.561, 0.882, 21.261], [-1.534, 4.483, 16.716], [-1.543, 4.524, 18.625], [0.001, 3.615, 19.366], [-0.002, 3.716, 16.008], [-1.558, 4.473, 21.872], [-1.562, 4.43, 23.739], [0.001, 3.596, 24.356], [0.002, 3.594, 21.304], [3.1, 1.779, 16.752], [3.101, 1.747, 18.72], [4.636, 0.878, 19.37], [4.567, 0.813, 16.039], [3.104, 1.794, 21.854], [3.137, 1.824, 23.729], [4.641, 0.887, 24.344], [4.641, 0.879, 21.254], [1.532, 4.483, 16.714], [1.542, 4.524, 18.621], [3.1, 3.595, 19.303], [3.101, 3.621, 16.142], [1.557, 4.475, 21.88], [1.561, 4.469, 23.756], [3.101, 3.582, 24.39], [3.1, 3.586, 21.256], [-0.01, 1.79, 26.995], [0.002, 1.748, 29.089], [1.566, 0.875, 29.567], [1.64, 0.806, 26.265], [-1.539, 4.472, 26.924], [-1.543, 4.516, 28.829], [0.004, 3.606, 29.562], [-0.0, 3.711, 26.231], [3.111, 1.778, 26.953], [3.107, 1.744, 28.922], [4.643, 0.876, 29.57], [4.565, 0.805, 26.201], [1.54, 4.481, 26.91], [1.548, 4.521, 28.821], [3.103, 3.59, 29.507], [3.103, 3.615, 26.302]]}, "run_times": ["r²SCAN+rVV10 relaxation of a strained layer in VASP, 2 runs (32 atoms): 836 to 1,089 s each on 16 vCPUs (AMD EPYC, Intel Xeon).", "r²SCAN and HSE06 levels of a strained layer in VASP, 2 runs (32 atoms): 1,508 to 1,578 s each on 16 vCPUs (AMD EPYC).", "r²SCAN levels of a strained layer, without and with spin–orbit coupling, in VASP, 2 runs (32 atoms): 513 to 666 s each on 16 vCPUs (AMD EPYC).", "r²SCAN relaxation of the superlattice in VASP, 2 runs (96 atoms): 1,440 to 1,590 s each on 60 vCPUs (AMD EPYC)."]}